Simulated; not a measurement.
{"formula": "SrCo2O4", "space_group": "Pmmn", "property": "Bader charges", "method": {"name": "r²SCAN+U (U = 2.3 eV on Co), with Bader's analysis of the density", "program": "our DFT code", "known_error": "In our tests on over 100 crystals, our DFT code's and VASP's mean charges of an element differed by 0.01 e in the median, and by about 0.3 e at most, in perchlorates, where our DFT code's match a calculation with all the electrons."}, "notes": ["A Bader charge is not an oxidation state: in a salt it's usually smaller, and in an alloy it also counts how the atoms share the space.", "Our own script averages the atoms' charges, and gives any maximum of the density on a bond between two like atoms of a non-metal or metalloid to those atoms.", "The remaining notes are on the crystal's structure and ground state.", "In a compound of low-spin Fe, Co or Ni without moments, the gap in r²SCAN+U can be too wide as well as too narrow."], "structure": {"origin_choice": 2, "cell": {"a": 5.697, "b": 11.413, "c": 4.946}, "sites": [["Sr", "2a", 0.25, 0.25, 0.1351], ["Sr", "2b", 0.25, 0.75, 0.4558], ["Co", "4c", 0, 0, 0], ["Co", "4e", 0.25, 0.0033, 0.5004], ["O", "4e", 0.25, 0.0876, 0.8295], ["O", "4e", 0.25, 0.5836, 0.1653], ["O", "8g", 0.0021, 0.5894, 0.6656]], "relaxed_in": "r²SCAN+U (U = 2.3 eV on Co)", "starting_structure": "a guess, made by putting other elements into another crystal's structure, and relaxing or resizing it with learned potentials"}, "values": {"mean_charges_e": {"Sr": 1.62, "Co": 1.48, "O": -1.14}, "mean_basin_volumes_Å3": {"Sr": 17.7, "Co": 7.2, "O": 12.1}}, "ground_state": {"method": "r²SCAN+U", "program": "our DFT code", "energy_above_hull_meV_per_atom": 0, "magnetic_order": "none"}, "run_times": {"this_property": ["Our DFT code, r²SCAN+U single point with Bader charges (28 atoms, 120 k-points): 26 s on 16 vCPUs (AMD EPYC)."]}}